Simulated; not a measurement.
{"formula": "NbMnAs", "space_group": "Pnma", "property": "plasma frequency and Fermi velocity", "method": {"name": "r²SCAN", "program": "The DFT code and BoltzTraP2 26.3.1", "known_error": "In our tests on 28 metals, its plasma frequencies missed the measured ones by 13% in the median and were mostly too high, most of all in the magnets Fe and FeSn, at 1.7 and 2.6 times the measured."}, "notes": ["BoltzTraP2 interpolated the bands from 2296 irreducible k-points. The sums over the Fermi surface are at 300 K, without spin–orbit coupling. The plasma frequency is Drude's, unscreened. All electrons are taken to have one mean free path λ, which isn't calculated. Correlations that make electrons heavier are left out.", "These are the figures of the magnetic order that is given, and can change much with that order.", "The remaining notes are on the crystal's structure and ground state.", "r²SCAN can give a metal moments that are too large, or that the real one lacks, and can choose the wrong order."], "values": {"plasma_frequency_eV": 2.45, "rms_fermi_velocity_1e5_m_per_s": 2.8, "resistivity_times_mean_free_path_1e-16_ohm_m2": 24.5, "lowest_plasma_frequency_eV": 2.24, "highest_plasma_frequency_eV": 2.71, "resistivity_times_mean_free_path_along_best_axis_1e-16_ohm_m2": 19.9, "resistivity_times_mean_free_path_along_worst_axis_1e-16_ohm_m2": 28.8}, "structure": {"cell": {"a": 6.418, "b": 3.609, "c": 7.787}, "sites": [["Nb", "4c", 0.0362, 0.25, 0.1629], ["Mn", "4c", 0.1409, 0.25, 0.562], ["As", "4c", 0.2648, 0.25, 0.8649]], "relaxed_in": "r²SCAN", "starting_structure": "a calculated one from the Alexandria database"}, "ground_state": {"method": "r²SCAN", "program": "dft", "energy_above_hull_meV_per_atom": 2, "magnetic_order": "antiferromagnetic"}, "notes_on_the_results": {"notes": ["The plasma frequency is 2.71 eV along c, 2.39 along b and 2.24 along a, with a root mean square of 2.45. On their own k-mesh, these sums have 0.44 states per eV and atom at the Fermi level.", "The resistivity times λ is 19.9 × 10⁻¹⁶ Ω m² along c, 26.5 along b and 28.8 along a, with a harmonic mean of 24.5."]}, "run_times": {"this_property": ["r²SCAN single point with band energies, 11 runs (12 atoms, 528 k-points, spin-polarised): from 34 s (bands at 114 k-points) to 59 s (bands at 574 k-points) on 16 vCPUs (AMD EPYC), summing to 8.4 min.", "BoltzTraP2, band interpolation and Boltzmann transport, 4 runs (12 atoms): from 5 s (10 bands, 114 irreducible k-points) to 42 s (14 bands, 2,296 irreducible k-points) on 4 vCPUs (AMD EPYC), summing to 63 s.", "Together these used 2.3 vCPU-hours."]}}